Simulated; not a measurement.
{"formula": "Ga2UBr8", "space_group": "C2/m", "property": "refractive index and optical absorption", "method": {"name": "r²SCAN+rVV10 by independent particles, moved to HSE06's gap, without excitons, local fields, phonons or spin–orbit coupling", "program": "dft", "known_error": "We have no test on magnets, and in our tests on 54 other crystals with direct gaps over 1.2 eV, it missed the refractive index measured below the gap by 3% on average."}, "notes": ["Spin–orbit coupling, which is left out, splits a partly filled f shell, and may change the gap and this spectrum markedly.", "The onsets share the error of HSE06's gap. We have no test on such magnets, and in our tests on four magnetic dioxides of actinides HSE06 missed the measured gap by 0.3 eV on average.", "Coordinates of k are in the reciprocal axes of the conventional cell.", "The remaining notes are on the crystal's structure and ground state.", "A partly filled 5f shell has several states in r²SCAN, and a calculation can end in one that is up to 0.1 eV per atom above the lowest, with another gap and another ranking of the magnetic orders.", "The ground state's moments on uranium are the spins alone, without the orbital moments that spin–orbit coupling brings. The real moments on uranium, and their order, may be quite different, or they may vanish.", "r²SCAN puts the filled 5f levels of uranium too high and the empty ones too low, so the real gap may be much wider than r²SCAN's, as it was by 1.5 to 2 eV in our tests of three dioxides.", "With spin–orbit coupling a gap in r²SCAN+rVV10 is usually too narrow, so it needn't be nearer the real one than the gap without.", "r²SCAN+rVV10 can choose the wrong magnetic order, or give one to a crystal that really has none."], "caution": "Some of these results are doubtful; see the notes after them.", "structure": {"cell": {"a": 12.72, "b": 8.252, "c": 9.121, "beta": 129.01}, "sites": [["Ga", "4i", 0.0899, 0, 0.6668], ["U", "2a", 0, 0, 0], ["Br", "4i", 0.2621, 0, 0.3014], ["Br", "4i", 0.3121, 0, 0.7864], ["Br", "8j", 0.0552, 0.2234, 0.8113]], "relaxed_in": "r²SCAN+rVV10", "starting_structure": "a calculated one from the Alexandria database"}, "values": {"refractive_index_at_long_wavelengths": 1.92, "electronic_permittivity": 3.7, "refractive_index_at_589_nm": 1.99, "refractive_index_at_589_nm_by_polarisation": {"along b": 1.89, "at 14° from c": 2.02, "at 53° from a": 2.05}, "birefringence_at_long_wavelengths": 0.137, "birefringence_at_589_nm": 0.166, "abbe_number": null, "onset_of_direct_absorption_at_1_per_μm_eV": 3.16, "onset_above_band_gap_eV": 0.65, "onset_of_direct_absorption_at_10_per_μm_eV": 4.04, "direct_absorption_at_589_nm_per_μm": 0, "efficiency_of_an_ideal_solar_cell_0.5_μm_thick_by_direct_absorption_percent": 3.7}, "ground_state": {"method": "r²SCAN+rVV10", "program": "dft", "energy_above_hull_meV_per_atom": 44, "magnetic_order": "ferromagnetic", "kind_of_order_is_decided_in_this_method": false}, "notes_on_the_results": {"notes": ["Every transition is moved up by 1.34 eV, which makes the least direct gap 2.51 eV, as in HSE06. That is also its band gap.", "The transition across r²SCAN+rVV10's least direct gap, at the zone-boundary point k = (0, 0, 0.5), is forbidden or nearly so: its Kane energy 2|p|²/m is under 0.01 eV. The first transition at that point whose mean Kane energy is 1 eV or more lies 1.40 eV higher.", "Direct absorption that is under 1 per μm, but can still matter in a thick piece, begins at the least direct gap of 2.51 eV.", "Some polarisation reaches 1 per μm at 2.77 eV, but from 2.86 to 3.12 eV none does, and only at 3.80 eV do they all. The first polarisation lies along c and the last along b, 90° apart. In between, the strongest absorption falls back to 0.00 per μm, at 2.92 eV.", "Up to 10 eV, the mean ε₂, smoothed by 0.1 eV, has peaks of 2.3 at 5.2 eV and 5.0 at 7.3 eV.", "The mean index rises by 0.0577 from 656 to 486 nm, for an Abbe number of 17.1, which doesn't count, since the crystal absorbs at or near those wavelengths.", "Sunlight (AM1.5G) offers 6.1 mA/cm² above the band gap of 2.51 eV, of which a film 500 nm thick on a mirror, with no reflection at its front, absorbs 1.8. With only the radiative loss of a perfect absorber with that gap, a film's efficiency would be 3.7%. That is as uncertain as the absorption near the edge.", "The shift exceeds the gap that it corrects, so the strength of the absorption near the edge is uncertain. Where that absorption is strong, the index is uncertain too, even at long wavelengths. In a magnet one shift for all transitions is crude, and those within an ion's own shell, which colour many such crystals, are missing. Local fields would lower the index and the absorption most for light polarised perpendicular to its chains. With uranium, spin–orbit coupling could lower the edge by anything from almost nothing to about 1.2 eV, and no value from this spectrum is corrected for that. If p, d or f levels of uranium form a band edge, spin–orbit coupling mixes them, which can brighten a weak or forbidden transition, though not one that parity forbids, and can shrink the spread between polarisations. r²SCAN+rVV10 misplaces the f levels of uranium, so the transitions from or to them are unreliable.", "A weaker band lies below the main absorption, and the onset at 1 per μm may be either's.", "The remaining notes are on the crystal's structure and ground state.", "The crystal's relaxation moved far from the starting structure.", "The magnetic order is undecided, since the lowest states are too close to rank with confidence. The spins lie 7.6 Å or more apart and hardly couple, so they would be paramagnetic at all but the lowest temperatures."]}, "run_times": {"this_property": ["HSE06 single point with band energies, 2 runs (11 atoms, 3×3×3 k-mesh, bands at 5 k-points, spin-polarised): 2.5 to 18 min each on 16 vCPUs.", "PBEsol+U single point, 2 runs (11 atoms, 9 k-points, spin-polarised): 10 to 22 s each on 4 vCPUs (Intel Xeon).", "PBEsol+U search for the lowest filling of the orbitals (11 atoms, 9 k-points, spin-polarised, light settings): 91 s on 4 vCPUs (Intel Xeon).", "r²SCAN+rVV10 single point with independent-particle optics, 2 runs (11 atoms, 128 k-points, spin-polarised): 3.8 min (1 k-point for the optics, 31 empty bands) and 6.2 min (76 empty bands, k·p interpolation between the k-points) on 16 vCPUs (Intel Xeon).", "Together these used 8.2 vCPU-hours."]}}